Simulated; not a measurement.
{"material": "amorphous Ho₀.₆Al₀.₄O₁.₅ on GaN", "family": "amorphous insulators on GaN and silicon carbide", "design": {"channel": "GaN", "host": "Ho", "guest": "Al", "share": 0.4, "nitrogen": 0}, "what": "band alignment of amorphous Ho₀.₆Al₀.₄O₁.₅ on GaN(0001)", "method": "The line-up is the mean of 10 stacks in r²SCAN, and the insulator's edges are the median of 6 vibrating cells in dielectric-dependent PBE0. All were quenched with the learned potential PET-MAD. The channel's edges are HSE06's, with spin–orbit coupling. The code is our DFT code, but for the channel's lattice and spin–orbit shift and the permittivity, which are VASP's. The interfaces are abrupt, with no interlayer. A stack has a gap if r²SCAN gives it over 0.3 eV at its one k-point. The others are averaged in, and the barriers are unsound if they are the majority. The optical permittivity is from r²SCAN in VASP.", "check_against_measurements": {"summary": "Barriers for holes were compared with 18 photoemission values from three groups, mostly of simple oxides on GaN. A change of insulator within one group's values was 0.63 eV off, against 1.03 eV for predicting no change, but among the metal oxides alone it was hardly better than predicting no change. Barriers for electrons failed the same check (1.6 eV off, no better than no change), and oxynitrides, the interface's own dipole and the other properties are unchecked.", "properties": {"barrier for holes": {"bar": "missed, with an error in a change of 0.63 eV, where 0.5 was allowed and predicting no change gives 1.03", "least_change_taken_as_resolved": "0.65 eV"}}, "failed": {"barrier for electrons": "an error in a change of 1.63 eV, against a bar of 0.50 and 1.60 for predicting no change"}}, "known_limit": "Against 12 measured cases on GaN and SiC, ten of this method's conduction edges were within about 0.8 eV, as often high as low. MgO's was about 3 eV too low, and that of an oxide of Al and Ti 1.5 eV too high. So a change in the barrier for electrons between insulators was no better than predicting none. Where our DFT code holds a lanthanide's 4f shell in the core, it uses pslibrary's PAW files with an added f projector. That projector was set by agreement with VASP, so a repeat in VASP isn't wholly independent.", "caveats": ["The learned potential treated Ho as Y. DFT has Ho with its 4f shell in the core, so the edges leave out any 4f levels.", "By our own rule, a cell is partly crystallised if its cations' strongest Bragg peak is over half a perfect crystal's. Glassy ones have 0.15 to 0.4 of it, and some lie between.", "The hybrid's gaps of these glasses can miss those of real films by about 2 eV either way. Silica's is 9.9 eV against a measured 8.9 (Afanas'ev and Stesmans, 2000), and MgO's barriers on GaN are 2.3 eV for holes and 0.1 for electrons, against a measured 1.2 and 2.8 (Supardan and colleagues, 2019)."], "percent_of_stacks_with_a_gap": 100.0, "channel_gap_ev": 3.154, "values": {"electron_barrier_ev": 1.819, "hole_barrier_ev": 1.167, "insulator_gap_ev": 6.14, "density_g_cm3": 6.578, "optical_permittivity": 3.367}, "standard_errors_of_sampling": {"electron_barrier_ev": 0.106, "hole_barrier_ev": 0.111, "insulator_gap_ev": 0.112, "density_g_cm3": 0.055, "optical_permittivity": 0.031}, "partly_crystallised_but_counted_with_the_rest": {"stacks": "0 of 10", "cells_of_the_glass": "0 of 6"}, "definitions": "The barrier for holes is the channel's valence edge less the insulator's, and that for electrons is the insulator's conduction edge less the channel's. By our own rule, the glass's valence edge passes over one filled level for every 20 anions, which in oxides usually puts it 0.2 to 0.7 eV under the highest, and with nitrogen can put it further. Its conduction edge passes over up to as many empty levels that are spread over fewer than ten atoms.", "run_times": ["r²SCAN and HSE06 on the channel's crystal in our DFT code (4 atoms): 11 s on 16 vCPUs (Intel Xeon).", "melt, quench and vibrations of the glass with PET-MAD, 6 runs (105 atoms): 2,509 to 5,559 s each on 4 vCPUs (AMD EPYC).", "r²SCAN relaxation of the glass in our DFT code, 6 runs (105 atoms): 148 to 268 s each on 16 vCPUs (AMD EPYC, Intel Xeon).", "levels of the glass in our DFT code, once with HSE06 and twice with dielectric-dependent PBE0, 6 runs (105 atoms): 164 to 646 s each on 16 vCPUs (AMD EPYC, Intel Xeon).", "melt and quench of the insulator on the channel with PET-MAD, 10 runs (287 atoms): 1,121 to 1,244 s each on 16 vCPUs (AMD EPYC).", "r²SCAN relaxation of the stack in our DFT code, 10 runs (377 atoms): 334 to 867 s each on 16 vCPUs (AMD EPYC, Intel Xeon)."]}